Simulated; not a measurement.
{"formula": "CdZnSi2As4", "space_group": "I-4", "property": "electric field gradients and quadrupole couplings", "method": {"name": "r²SCAN", "program": "dft", "known_error": "In our tests on 74 crystals, 83 quadrupole couplings of various elements lay typically 10% from the measured ones, and within 25% four times in five, though small ones can be far off."}, "notes": ["The gradients are for atoms at rest. Vzz is the tensor's principal value of largest size. A coupling is the size of eQVzz/h, for the isotope's tabulated quadrupole moment Q (Stone, IAEA, INDC(NDS)-0833, 2021). A site's number counts its element's sites in the structure's order.", "The remaining notes are on the crystal's structure and ground state.", "The gap in r²SCAN is typically 20 to 30% too narrow, by our tests."], "caution": "Some of these results are doubtful; see the notes after them.", "values": {"sites": {"Cd": {"Vzz_1e21_V_per_m2": 3.05, "asymmetry": 0.0}, "Zn": {"Vzz_1e21_V_per_m2": 2.39, "asymmetry": 0.0, "isotope": "67Zn", "quadrupole_coupling_size_MHz": 7.05, "highest_NQR_line_MHz": 2.12}, "Si1": {"Vzz_1e21_V_per_m2": -0.29, "asymmetry": 0.0}, "Si2": {"Vzz_1e21_V_per_m2": 0.38, "asymmetry": 0.0}, "As": {"Vzz_1e21_V_per_m2": -13.9, "asymmetry": 0.81, "Vzz_axis": "at 84° to its shortest bond (to Si)", "isotope": "75As", "quadrupole_coupling_size_MHz": 104, "highest_NQR_line_MHz": 57.5}}}, "structure": {"cell": {"a": 5.753, "c": 10.969}, "sites": [["Cd", "2a", 0, 0, 0], ["Zn", "2c", 0, 0.5, 0.25], ["Si", "2b", 0, 0, 0.5], ["Si", "2d", 0, 0.5, 0.75], ["As", "8g", 0.2232, 0.2391, 0.63]], "relaxed_in": "r²SCAN", "starting_structure": "a calculated one from the Open Quantum Materials Database"}, "ground_state": {"method": "r²SCAN", "program": "dft", "energy_above_hull_meV_per_atom": 12, "magnetic_order": "none"}, "notes_on_the_results": {"notes": ["By Löwdin's projections, As's p orbital along the axis of Vzz holds 1.59 electrons, and the two across it 1.21 each on average. These counts move charge from anions to cations, so they compare only between sites with like neighbours, and to about 0.03 electron. They can explain a change of tens of percent in a gradient, but no smaller one.", "Where the asymmetry is near 1, Vzz's sign and axis say little."]}, "run_times": {"this_property": ["r²SCAN single point with electric field gradients (8 atoms, 200 k-points): 8 s on 4 vCPUs (AMD EPYC).", "r²SCAN single point (8 atoms, 200 k-points): 9 s on 4 vCPUs (AMD EPYC).", "Together these used 68 vCPU-seconds."]}}